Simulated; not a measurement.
{"material": "amorphous Al₄₆La₃₆Hf₁₈ oxide", "nominal_atomic_percent": {"Al": 17.76, "Hf": 6.95, "La": 13.9, "O": 61.39}, "how_its_cells_were_made": "The learned potential PET-MAD-S 1.6 cooled 6 melts of about 101 atoms (starting temperature 3500 to 4000 K) at 78 to 89 K/ps, with its pressure corrected to DFT's, to 45% of their starting temperature, and then to 300 K in a few ps. VASP, in r²SCAN+rVV10 without spin, then relaxed each glass's atoms and volume at 0 K. Springs kept the hot anions from pairing. So fast a quench leaves more disorder than a real glass has, and the composition may really crystallise or unmix.", "cell": "Number 2 of 6. One cell's values scatter about the glass's.", "atoms_in_the_cell": {"Al": 18, "Hf": 7, "La": 14, "O": 62}, "structure": {"method": "A learned potential's quench, last relaxed in r²SCAN+rVV10 by our DFT code.", "cubic_cell_side_angstrom": 11.213, "positions_angstrom": {"Al": [[5.99, 6.38, 9.11], [10.36, 11.16, 4.62], [6.58, 0.87, 1.11], [2.46, 4.61, 5.24], [5.64, 6.06, 5.03], [3.2, 7.32, 4.13], [10.35, 3.52, 9.16], [7.73, 1.44, 3.84], [6.51, 10.59, 5.79], [1.32, 8.95, 8.33], [0.91, 5.84, 9.26], [1.58, 1.26, 1.36], [4.15, 3.03, 0.19], [1.69, 7.54, 0.27], [1.67, 9.81, 5.18], [9.7, 7.96, 9.37], [6.92, 8.89, 7.86], [7.24, 8.48, 11.01]], "Hf": [[5.17, 3.29, 2.98], [7.85, 5.15, 3.39], [9.81, 9.09, 6.65], [10.71, 3.25, 3.91], [3.56, 6.87, 7.59], [3.63, 10.83, 7.5], [6.37, 0.18, 9.53]], "La": [[2.69, 1.5, 4.58], [9.67, 6.03, 0.68], [1.7, 4.61, 1.66], [7.42, 3.52, 10.5], [2.98, 10.27, 10.82], [4.56, 10.08, 2.61], [11.12, 7.17, 3.91], [7.76, 8.73, 3.56], [4.99, 3.45, 7.57], [8.31, 5.69, 6.85], [1.92, 2.01, 9.13], [10.04, 11.08, 10.2], [8.68, 1.6, 7.24], [5.1, 6.61, 1.19]], "O": [[4.48, 7.69, 3.06], [6.66, 1.97, 8.58], [9.95, 7.23, 5.91], [2.64, 11.21, 1.91], [7.26, 6.72, 4.73], [1.97, 8.53, 4.06], [9.2, 4.35, 4.73], [7.67, 4.92, 1.39], [5.73, 5.29, 3.38], [6.76, 6.83, 10.62], [9.2, 3.82, 7.9], [4.27, 6.14, 9.26], [3.22, 8.86, 7.96], [4.1, 4.34, 1.43], [8.25, 10.97, 8.62], [9.91, 9.49, 4.27], [6.63, 8.58, 1.44], [2.13, 5.87, 4.0], [4.18, 3.22, 9.72], [9.01, 6.79, 2.82], [5.88, 9.84, 4.4], [7.71, 1.02, 10.97], [1.83, 10.83, 8.56], [7.16, 0.96, 5.43], [10.76, 4.67, 2.55], [10.0, 11.14, 6.32], [6.17, 4.76, 6.06], [5.44, 10.98, 0.38], [0.92, 2.32, 2.61], [9.67, 3.91, 10.73], [5.92, 7.41, 7.67], [2.51, 2.48, 0.44], [3.25, 1.64, 7.05], [6.75, 4.87, 8.76], [7.75, 9.39, 6.24], [3.05, 4.97, 6.84], [5.69, 2.45, 0.97], [6.53, 9.31, 9.62], [0.86, 11.21, 4.45], [10.58, 1.76, 8.98], [0.58, 7.11, 1.58], [3.31, 8.14, 0.68], [1.7, 5.86, 10.85], [10.66, 9.21, 8.59], [4.19, 6.95, 5.55], [1.57, 7.0, 8.13], [9.56, 1.46, 4.03], [3.23, 10.55, 5.5], [0.82, 0.54, 11.17], [0.78, 9.13, 6.51], [4.68, 1.41, 3.36], [10.46, 6.42, 9.57], [4.31, 0.33, 9.29], [1.02, 3.55, 5.13], [7.15, 3.05, 3.42], [9.02, 8.53, 10.9], [8.48, 7.93, 8.12], [3.69, 3.68, 4.37], [1.29, 8.71, 10.23], [0.76, 4.12, 8.93], [5.72, 10.42, 7.37], [7.36, 0.32, 2.56]]}}, "density": {"method": "The volume that VASP's r²SCAN+rVV10 gave after the learned potential's quench.", "known_error": "It was 4% from the measured density (root mean square) in 45 oxide glasses and dense films.", "g_per_cm3": 5.5}, "thermal_conductivity": {"method": "Calculated by the harmonic theory of Allen and Feldman, in r²SCAN+rVV10 without spin, by our plane-wave PAW DFT code. That relaxed the cell's atoms again at its volume, to 0.003 eV/Å, and found its force constants by perturbation theory, at 500 eV and Γ. They were interpolated to 4×4×4 wavevectors, with the long-ranged forces of the Born charges. A mode's diffusivity sums its couplings to the others by the heat flux, and we gave that sum's delta function a Gaussian's standard deviation of 1.1 meV, which is four spacings of the lower half of the modes. The modes have Bose–Einstein statistics, and the structure is frozen at every temperature. Anharmonicity, the long free paths of sound waves, any electrons' heat and a film's interfaces are left out.", "known_error": "It usually reads low, and it failed its check on films. For about 55 bulk oxide glasses at room temperature, it gave a median 0.8 of the measured value, and 0.65 to 1.1 for eight in ten. About a quarter of those were measured as diffusivities, which we multiplied by our own heat capacities. For 19 oxide and nitride films the median was 0.8 too, but that range was 0.5 to 1.6, and it predicted the changes between one laboratory's films no better than assuming none. In–Zn and In–Ga–Zn oxides read 0.45 to 0.75, and no oxide of Hf or Zr could be checked. Other temperatures are nearly unchecked, and the cold values can be much lower still, as Si₃N₄'s was at 100 K.", "cautions": ["Some of these results are doubtful; see the notes after them."], "at_300_k_w_per_m_k": 0.733, "along_x_y_and_z_at_300_k_w_per_m_k": [0.751, 0.756, 0.691], "by_temperature_w_per_m_k": {"100 K": 0.367, "150 K": 0.506, "200 K": 0.607, "250 K": 0.68, "300 K": 0.733, "400 K": 0.799, "500 K": 0.837, "600 K": 0.859}, "notes_on_the_results": {"cautions": ["In this cell, some interpolated modes away from Γ are imaginary, and are left out."]}}, "dielectric_response": {"method": "Perturbation theory in r²SCAN+rVV10 by our DFT code, on a shifted 2×2×2 mesh, with the ions' part from the harmonic modes at Γ. One soft mode can dominate that part in a cell.", "known_error": "These weren't themselves checked against measurements. In 356 oxide cells both constants were a median 2% above those of a method in VASP, whose static constant erred by about 25% against measured oxides. That one was 1.6 to 1.8 times too high for five of nine films with much La or Zr, and only 0.4 to 0.6 of the four highest measured constants, those of Nb₂O₅, SrTa₂O₆, LaLuO₃ and a bismuth borate.", "electronic_dielectric_constant": 3.52, "static_dielectric_constant": 15.5, "mean_born_charges_e": {"Al": 2.7, "Hf": 4.51, "La": 4.01, "O": -2.2}}, "run_times": ["r²SCAN+rVV10 relaxation, perturbation theory with a field and Allen–Feldman sums in our DFT code (101 atoms): 712 s on 16 vCPUs (AMD EPYC)."]}